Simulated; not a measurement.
{"formula": "SrCuF6", "space_group": "P-1", "property": "relaxed structure and formation energy", "method": {"name": "r²SCAN", "program": "dft", "known_error": "On oxides and halides in our tests, it missed measured formation enthalpies by 0.07 eV per atom and volumes by 1% on average. Its competing phases and elements may have used any of our builds. Put on one zero, their energies agreed within 0.13 meV per atom in nine of ten, but about one magnetic run in fifty ended in another state."}, "notes": ["DFT took every step of the relaxation. No distortion of lower symmetry was looked for, except any that an order of spins or orbitals brings, so the crystal may be unstable against one.", "The hull is built from a list of measured and predicted phases of these elements, in the same method. Most of those were relaxed by a learned potential and then loosely by DFT, which in a few left the potential's cell as it was.", "In our tests the cohesive energies of 22 transition metals missed by 0.4 eV per atom on average, and a compound carries its elements' errors in proportion.", "A label such as F1 counts that element's sites, in the structure's order.", "The formation energy is relative to fcc Sr (ferromagnetic in r²SCAN, unlike the real metal; the moments lower that metal by about 8 meV per Sr atom), fcc Cu and F₂ molecules.", "Its gap is called direct or indirect in the zone of the magnetic cell, which is twice as large as the crystal's primitive cell and folds its bands.", "r²SCAN can choose the wrong magnetic order, or give one to a crystal that really has none."], "caution": "Some of these results are doubtful; see the notes after them.", "structure": {"cell": {"a": 4.485, "b": 4.69, "c": 5.968, "alpha": 103.17, "beta": 127.47, "gamma": 81.5}, "sites": [["Sr", "1a", 0, 0, 0], ["Cu", "1g", 0, 0.5, 0.5], ["F", "2i", 0.0857, 0.5636, 0.2605], ["F", "2i", 0.2939, 0.1839, 0.5568], ["F", "2i", 0.3961, 0.7477, 0.8227]], "relaxed_in": "r²SCAN", "before_relaxation": {"source": "a calculated one from the Alexandria database", "space_group": "P-1", "cell": {"a": 4.617, "b": 5.161, "c": 5.561, "alpha": 97.46, "beta": 112.93, "gamma": 104.23}, "sites": [["Sr", "1a", 0, 0, 0], ["Cu", "1g", 0, 0.5, 0.5], ["F", "2i", 0.1264, 0.6526, 0.2624], ["F", "2i", 0.2269, 0.2642, 0.4969], ["F", "2i", 0.3699, 0.7741, 0.8168]]}}, "values": {"formation_energy_eV_per_atom": -2.433, "energy_above_hull_meV_per_atom": 0, "cohesive_energy_eV_per_atom": 3.8, "band_gap_eV": 0.33, "gap_is_direct": false, "least_direct_gap_eV": 0.43, "density_g_per_cm3": 4.54, "volume_Å3_per_atom": 12.12, "magnetic_order": "antiferromagnetic", "kind_of_order_is_decided_in_this_method": true, "net_moment_μB_per_formula_unit": 0.0, "dimensions_of_bonding": 3, "is_polar": false, "nearest_neighbours_Å": {"Cu–F": 1.78, "Sr–F": 2.6}, "neighbours": {"Sr": "12 F (4 at 2.60, 6 at 2.69 and 2 at 2.79 Å) [SrF₁₂ cuboctahedron]", "Cu": "6 F (4 at 1.78 and 2 at 1.91 Å) [CuF₆ octahedron, angles 86 to 94°]", "F1": "1 Cu at 1.78 Å and 2 Sr at 2.69 Å", "F2": "1 Cu at 1.78 Å and 2 Sr at 2.69 and 2.79 Å", "F3": "1 Cu at 1.91 Å and 2 Sr at 2.60 Å"}, "shortest_distances_of_other_pairs_Å": {"Sr–Cu": 3.35}, "lowest_mixture_of_other_formulas": [{"formula": "CuF3", "space_group": "R-3c", "share_of_atoms": 0.5, "formation_energy_eV_per_atom": -1.662, "structure_is_from": "our own calculations"}, {"formula": "SrF2", "space_group": "Fm-3m", "share_of_atoms": 0.375, "formation_energy_eV_per_atom": -4.24, "structure_is_from": "the Materials Project"}, {"formula": "F2", "space_group": "C2/c", "share_of_atoms": 0.125, "formation_energy_eV_per_atom": -0.048, "structure_is_from": "the Materials Project"}], "energy_above_that_mixture_meV_per_atom": -5}, "notes_on_the_results": {"notes": ["The crystal's relaxation moved far from the starting structure.", "Through its 12 F, Sr shares faces with 2 Cu, edges with 6 Sr, and corners with 6 Cu. Through its 6 F, Cu shares faces with 2 Sr, and corners with 6 Sr.", "Started from a learned potential's guess instead, DFT relaxes the crystal into another form, which isn't clearly lower.", "Another structure of this formula, one from OQMD in space group R-3m, lies 1 meV per atom above the crystal, which counts as a tie, and has nearly the same volume.", "Without a U, the gap in r²SCAN of a compound with moments on an open d shell can be several times too narrow."]}, "run_times": {"relaxation_and_ground_state": ["The learned potential PET-MAD, first guess at the structure, which DFT may not use (8 atoms): 19 s on 4 vCPUs (Intel Xeon).", "r²SCAN single point, 6 runs (8 atoms): from 7 s (200 k-points, light settings) to 12 s (200 k-points, spin-polarised, light settings) on 4 vCPUs (AMD EPYC), summing to 62 s.", "r²SCAN single point, 33 runs (spin-polarised): from 6 s (8 atoms, 216 k-points, light settings) to 23 s (32 atoms, 80 k-points, light settings) on 16 vCPUs (AMD EPYC), summing to 5.7 min.", "r²SCAN relaxation, 8 runs (spin-polarised): from 7 s (8 atoms, 120 k-points, 2 steps) to 68 s (16 atoms, 8×8×8 k-mesh, 7 steps) on 16 vCPUs (AMD EPYC), summing to 5.2 min.", "r²SCAN single point with band energies, 3 runs (16 atoms, 216 k-points, spin-polarised): from 18 s (bands at 15 k-points) to 46 s (bands at 358 k-points) on 16 vCPUs (AMD EPYC), summing to 87 s.", "Together these used 3.4 vCPU-hours."]}}